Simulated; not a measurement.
{"formula": "Ba2Sb3", "space_group": "P2_1/c", "property": "surface energy and band edges", "of": {"face": "(1 0 -1)", "termination": "Sb, with 4 Sb at 0.73 Å beneath it as cut"}, "method": {"name": "r²SCAN+rVV10 on a slab, with HSE06 for the band edges that are marked so", "program": "dft", "known_error": "In our tests on ten faces, ionisation energies were on average 0.4 eV off in HSE06 and 0.8 in r²SCAN, and up to 1.1 and 1.7 too low (MgO), and seven faces' affinities 0.3 and 0.4 eV off on average, and up to 0.9 and 1.2; the surface energy is untested."}, "notes": ["The slab is bare and stoichiometric. A learned potential (PET-OMat) chose its cut and starting positions, from which r²SCAN+rVV10 relaxed it, with its middle held. A reconstruction may have been missed.", "The values leave out spin–orbit coupling.", "The remaining notes are on the crystal's structure and ground state.", "Without spin–orbit coupling, a narrow gap in r²SCAN+rVV10 of a compound of Sb, Te, Hg or Tl can be too wide as well as too narrow."], "caution": "Some of these results are doubtful; see the notes after them.", "structure": {"cell": {"a": 6.969, "b": 13.516, "c": 15.881, "beta": 90.25}, "sites": [["Ba", "4e", 0.024, 0.2273, 0.2387], ["Ba", "4e", 0.2478, 0.6229, 0.0077], ["Ba", "4e", 0.2514, 0.126, 0.9922], ["Ba", "4e", 0.4731, 0.5246, 0.2446], ["Sb", "4e", 0.0007, 0.0205, 0.6683], ["Sb", "4e", 0.1024, 0.5484, 0.6581], ["Sb", "4e", 0.2416, 0.1162, 0.4197], ["Sb", "4e", 0.2599, 0.6336, 0.4287], ["Sb", "4e", 0.411, 0.7056, 0.6652], ["Sb", "4e", 0.4935, 0.2295, 0.6593]], "relaxed_in": "r²SCAN+rVV10", "starting_structure": "a calculated one from the Materials Project", "slab": {"atoms": 120, "thickness_A": 19.2, "surface_cell": {"a": 13.52, "b": 17.31, "gamma": 90.0}}}, "values": {"surface_energy_J_per_m2": 0.53, "ionisation_energy_eV": 3.74, "electron_affinity_eV": 3.22, "ionisation_energy_hse06_eV": 3.81, "electron_affinity_hse06_eV": 3.11, "gap_at_face_eV": 0.52, "tensile_surface_stress_averaged_over_directions_N_per_m": 0.3, "outer_atoms_move_out_from_slab_middle_A": {"Sb": -0.46}}, "ground_state": {"method": "r²SCAN+rVV10", "program": "dft", "energy_above_hull_meV_per_atom": 0, "magnetic_order": "none"}, "notes_on_the_results": {"notes": ["Relaxing forms new Sb–Sb bonds of 2.82 Å in place of severed ones.", "It moves Sb atoms by up to 1.4 Å, so the values are of a face that has rearranged, and may no longer end as it was cut.", "The cut breaks 13.7 Ba–Sb (3.47 to 3.94 Å) and 1.7 Sb–Sb (2.89 to 3.02 Å) bonds per nm², besides 0.9 Ba–Ba (4.43 to 4.45 Å) contacts, for the two new faces together."]}, "run_times": {"this_property": ["The learned potential PET-OMat, first guess at the structure, which DFT may not use (40 atoms): 9 s on 4 vCPUs (Intel Xeon).", "The learned potential PET-OMat, screening and relaxations of candidate slabs, 4 runs: from 97 s (at most 128 atoms, 1 face) to 7.1 min (at most 128 atoms, 13 faces) on 16 vCPUs (AMD EPYC), summing to 14 min.", "r²SCAN+rVV10 relaxation in a fixed cell, 11 runs (cell with vacuum): from 2.2 min (40 atoms, 8 k-points, 6 steps) to 11 min (80 atoms, 9 k-points, 6 steps) on 16 vCPUs, summing to 53 min.", "r²SCAN+rVV10 relaxation in a fixed cell, 2 runs (40 atoms, 8 k-points, cell with vacuum): 6 s (9 steps) and 6 s (7 steps) on one H100 GPU.", "r²SCAN+rVV10 relaxation in a fixed cell (160 atoms, 9 k-points, cell with vacuum, 14 steps): 27 min on 32 vCPUs (Intel Xeon).", "r²SCAN+rVV10 single point, 22 runs: from 24 s (40 atoms, 36 k-points) to 20 min (160 atoms, 9 k-points, cell with vacuum) on 16 vCPUs, summing to 85 min.", "r²SCAN+rVV10 single point, 2 runs (160 atoms, 16 k-points, cell with vacuum): 16 to 17 min each on 32 vCPUs (Intel Xeon).", "r²SCAN+rVV10 single point (40 atoms, 10 k-points, cell with vacuum): 3 s on one H100 GPU.", "r²SCAN+rVV10 single point with band energies, 5 runs: from 21 s (40 atoms, 12 k-points, bands at 1 k-point) to 14 min (120 atoms, 6 k-points, bands at 14 k-points, cell with vacuum) on 16 vCPUs (Intel Xeon), summing to 33 min.", "HSE06 single point with band energies (40 atoms, 4 k-points, bands at 6 k-points): 1.9 min on 32 vCPUs (Intel Xeon).", "HSE06 single point, 3 runs (cell with vacuum): from 7.3 min to 8.2 min (both of those: 40 atoms, 6 k-points) on 16 vCPUs (Intel Xeon), summing to 23 min.", "Together these used 88 vCPU-hours and 16 s of an H100.", "These runs were for 7 cuts of its faces together."]}}